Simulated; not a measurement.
{"formula": "Ba3Bi4O12", "space_group": "Im-3m", "property": "optical response and colour of a metal", "method": {"name": "r²SCAN", "program": "dft", "known_error": "In our tests on 21 metals, its reflectance near 633 nm missed the measured one by 4 percentage points in the median, but by 19 to 28 in copper, TiN and AuAl₂, and in an earlier test by 38 in VN."}, "notes": ["The spectrum is that of independent particles, without local fields or spin–orbit coupling. The free electrons' damping isn't calculated, but taken as 0.1 eV. The transitions between bands are smeared by 0.1 eV, and their lifetimes, which would smooth peaks and dips, are left out.", "A reflectance is a flat surface's at normal incidence, and the colour is that of its mirror reflection in daylight. They and ε are means over polarisations. The film is free-standing and has that mean ε, and the sunlight is AM1.5G. The sphere is far smaller than the wavelength, and a value for a range is a mean over photon energy. The dip is the lowest clear local minimum from 390 to 750 nm, and its place is only rough.", "The lowest plasmon is taken as the first energy at which ε₁ rises through zero with an ε₂ under 2, or under 5 if that zero is sharp. The strongest peak of energy loss can lie far higher."], "caution": "The crystal's structure or ground state is in some doubt; see the notes after the results.", "structure": {"cell": {"a": 8.556}, "sites": [["Ba", "6b", 0, 0.5, 0.5], ["Bi", "8c", 0.25, 0.25, 0.25], ["O", "24h", 0, 0.2612, 0.2612]], "relaxed_in": "r²SCAN", "starting_structure": "a calculated one from the Alexandria database"}, "values": {"unscreened_plasma_energy_of_free_electrons_eV": 3.12, "lowest_plasmon_eV": 1.66, "interband_onset_eV": null, "width_of_clear_window_above_plasmon_eV": 0.23, "reflectance_percent": {"450 nm": 12, "550 nm": 9, "633 nm": 7, "650 nm": 6}, "permittivity_at_633_nm": {"ε1": 1.9, "ε2": 1.3}, "dip_in_reflectance": {"wavelength_nm": 700, "reflectance_percent": 4}, "interband_ε2": {"0.5 eV": 18, "0.75 eV": 5.7, "1 eV": 2.6, "1.25 eV": 1.2, "1.5 eV": 0.65, "2 eV": 1.3, "3 eV": 2.0, "5 eV": 3.7}, "colour_CIELAB": {"L*": 36, "a*": -3, "b*": -8, "C*": 9}, "sunlight_absorbed_by_an_opaque_piece_percent": 61, "daylight_through_a_10_nm_film_percent": 84, "absorption_of_a_small_sphere_in_water_um2_per_um3": {"400 to 700 nm": 9.9, "700 to 1350 nm": 32}, "mean_interband_ε2_from_800_to_2500_nm": 4.1}, "ground_state": {"method": "r²SCAN", "program": "dft", "energy_above_hull_meV_per_atom": 21, "magnetic_order": "none"}, "notes_on_the_results": {"notes": ["With the transitions between bands, the lowest plasmon lies at 1.66 eV, where the mean ε₁ rises through zero and ε₂, with the free electrons' part, is 0.75.", "Up to 8 eV, the mean ε₂ of the transitions between bands has a local peak of 3.7 at 5.0 eV. It is already over 1 at 0.3 eV, the lowest energy that is looked at, so no onset is given. But it falls under 1 higher up. Counting only energies below 5 eV, it stays there longest from 1.33 eV, and that stretch ends at 1.88 eV. It stays under 1 from the plasmon up to 1.88 eV, which is a clear window of 0.23 eV.", "Between 0.5 and 5 eV, a small sphere of it in water absorbs with its most prominent peak at 1.35 eV, where its cross-section for each volume is 107 μm² per μm³ and ε is −3.4 + 1.3i. The sphere's plasmon needs ε₁ near −3.5 and a small ε₂.", "The remaining notes are on the crystal's structure and ground state.", "The crystal's relaxation began in space group Im-3 with 19 atoms in the primitive cell, and ended within 0.03 Å of the higher symmetry of space group Im-3m.", "By the formula's charges, its Bi has a partly filled s shell, so in the real crystal those ions may split into two valences and open a gap. In our tests BaBiO₃, SrBiO₃ and BiO₂ were metals with one Bi site, but had gaps in lower forms with two."]}, "run_times": {"this_property": ["r²SCAN single point with independent-particle optics (19 atoms, 6×6×6 k-mesh, 109 empty bands): 33 min on 4 vCPUs (AMD EPYC)."]}}